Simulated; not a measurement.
{"formula": "Sr8Bi4OF2", "space_group": "I4/mmm", "property": "Bader charges", "method": {"name": "r²SCAN+rVV10, with Bader's analysis of the density", "program": "our DFT code", "known_error": "In our tests on over 100 crystals, our DFT code's and VASP's mean charges of an element differed by 0.01 e in the median, and by about 0.3 e at most, in perchlorates, where our DFT code's match a calculation with all the electrons."}, "notes": ["Sites are numbered by element in the order of the structure's list, and are given only where an element's atoms differ by 0.05 e or more.", "A Bader charge is not an oxidation state: in a salt it's usually smaller, and in an alloy it also counts how the atoms share the space.", "Our own script averages the atoms' charges, and gives any maximum of the density on a bond between two like atoms of a non-metal or metalloid to those atoms.", "The values leave out spin–orbit coupling.", "The remaining notes are on the crystal's structure and ground state.", "Without spin–orbit coupling, the gap in r²SCAN+rVV10 of a compound of Pb, Bi or Po can be far wider than the real one, as it is in PbTe and Bi₂Te₃.", "With spin–orbit coupling a gap in r²SCAN+rVV10 is usually too narrow, so it needn't be nearer the real one than the gap without."], "structure": {"cell": {"a": 4.954, "c": 36.17}, "sites": [["Sr", "4c", 0, 0.5, 0], ["Sr", "4d", 0, 0.5, 0.25], ["Sr", "4e", 0, 0, 0.0823], ["Sr", "4e", 0, 0, 0.34], ["Bi", "4e", 0, 0, 0.1778], ["Bi", "4e", 0, 0, 0.4328], ["O", "2a", 0, 0, 0], ["F", "4e", 0, 0, 0.2711]], "relaxed_in": "r²SCAN+rVV10", "starting_structure": "a calculated one, made by putting other elements into a structure from the Materials Project or the Crystallography Open Database and relaxing it with the learned potential PET-OMat"}, "values": {"mean_charges_e": {"Sr": 1.43, "Bi": -2.01, "O": -1.55, "F": -0.92}, "charges_of_unlike_sites_e": {"Sr1": 1.38, "Sr2": 1.48, "Sr3": 1.42, "Sr4": 1.45}, "mean_basin_volumes_Å3": {"Sr": 20.5, "Bi": 58.7, "O": 17.6, "F": 13.9}}, "ground_state": {"method": "r²SCAN+rVV10", "program": "our DFT code", "energy_above_hull_meV_per_atom": 18, "magnetic_order": "none"}, "run_times": {"this_property": ["Our DFT code, r²SCAN+rVV10 single point with Bader charges (15 atoms, 81 k-points): 42 s on 4 vCPUs (AMD EPYC)."]}}